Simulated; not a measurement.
{"formula": "Na2CdThS4", "space_group": "P2/m", "property": "relaxed structure and formation energy", "method": {"name": "r²SCAN", "program": "our DFT code", "known_error": "On compounds other than oxides and halides in our tests, it missed measured formation enthalpies by 0.06 eV per atom and volumes by 1.6% on average. Its competing phases and elements may have used any of our builds. Put on one zero, their energies agreed within 0.13 meV per atom in nine of ten, but about one magnetic run in fifty ended in another state."}, "notes": ["A learned potential took the relaxation's first steps, and DFT finished it. No distortion of lower symmetry was looked for, except any that an order of spins or orbitals brings, so the crystal may be unstable against one.", "The values with spin–orbit coupling rest on a further run, with no atom moved. All the others leave it out. In our tests on ThN and ThTe, the coupling raised the formation energy by 0.01 eV per atom in our DFT code, but by 0.06 and 0.03 in VASP.", "The hull is built from a list of measured and predicted phases of these elements, in the same method. Most of those were relaxed by a learned potential and then loosely by DFT, which in a few left the potential's cell as it was.", "In our tests the cohesive energies of Th to Cm missed by up to 1 eV per atom.", "A label such as Na1 counts that element's sites, in the structure's order.", "The formation energy is relative to bcc Na, hcp Cd, fcc Th and orthorhombic S₈.", "Our list of phases has no other structure of this formula, so none was compared.", "Thorium has no stable isotope, so this crystal is radioactive.", "The gap in r²SCAN is typically 20 to 30% too narrow, by our tests."], "values": {"formation_energy_eV_per_atom": -1.601, "energy_above_hull_meV_per_atom": 41, "cohesive_energy_eV_per_atom": 4.22, "band_gap_eV": 2.48, "gap_is_direct": false, "least_direct_gap_eV": 2.63, "density_g_per_cm3": 4.64, "volume_Å3_per_atom": 23.18, "magnetic_order": "none", "formation_energy_with_spin_orbit_eV_per_atom": -1.6, "band_gap_with_spin_orbit_eV": 2.47, "least_direct_gap_with_spin_orbit_eV": 2.63, "dimensions_of_bonding": 3, "is_polar": false, "nearest_neighbours_Å": {"Cd–S": 2.75, "Th–S": 2.77, "Na–S": 2.85}, "neighbours": {"Na1": "6 S (4 at 2.92 and 2 at 2.93 Å) [NaS₆ octahedron, angles 86 to 94°]", "Na2": "6 S (2 at 2.85 and 4 at 2.97 Å) [NaS₆ octahedron, angles 86 to 94°]", "Cd": "6 S (4 at 2.75 and 2 at 2.85 Å) [CdS₆ octahedron, angles 85 to 95°]", "Th": "6 S (2 at 2.77 and 4 at 2.80 Å) [ThS₆ octahedron, angles 87 to 93°]", "S1": "2 Cd at 2.75 Å, 1 Th at 2.77 Å and 3 Na (1 at 2.93 and 2 at 2.97 Å)", "S2": "2 Th at 2.80 Å, 1 Cd at 2.85 Å and 3 Na (1 at 2.85 and 2 at 2.92 Å)"}, "shortest_distances_of_other_pairs_Å": {"Na–Na": 3.97, "Cd–Th": 3.97}, "lowest_mixture_of_other_formulas": [{"formula": "Na2ThS3", "space_group": "C2/m", "share_of_atoms": 0.75, "formation_energy_eV_per_atom": -1.919, "structure_is_by_analogy": true}, {"formula": "CdS", "space_group": "P6_3mc", "share_of_atoms": 0.25, "formation_energy_eV_per_atom": -0.81, "structure_is_from": "the Materials Project"}], "energy_above_that_mixture_meV_per_atom": 41}, "structure": {"cell": {"a": 6.818, "b": 4.068, "c": 7.103, "beta": 109.7}, "sites": [["Na", "1a", 0, 0, 0], ["Na", "1e", 0.5, 0.5, 0], ["Cd", "1f", 0, 0.5, 0.5], ["Th", "1g", 0.5, 0, 0.5], ["S", "2m", 0.2372, 0, 0.7246], ["S", "2n", 0.2606, 0.5, 0.2603]], "relaxed_in": "r²SCAN", "before_relaxation": {"source": "a calculated one from the Alexandria database", "space_group": "P2/m", "cell": {"a": 6.856, "b": 4.081, "c": 7.165, "beta": 109.81}, "sites": [["Na", "1a", 0, 0, 0], ["Na", "1e", 0.5, 0.5, 0], ["Cd", "1f", 0, 0.5, 0.5], ["Th", "1g", 0.5, 0, 0.5], ["S", "2m", 0.2378, 0, 0.723], ["S", "2n", 0.2641, 0.5, 0.2615]]}}, "notes_on_the_results": {"notes": ["Through its 6 S, Na1 shares edges with 6 Na, 4 Cd and 2 Th, and corners with 6 Th. Through its 6 S, Na2 shares edges with 6 Na, 2 Cd and 4 Th, and corners with 6 Cd. Through its 6 S, Cd shares edges with 6 Na, 2 Cd and 4 Th, and corners with 6 Na. Through its 6 S, Th shares edges with 6 Na, 4 Cd and 2 Th, and corners with 6 Na.", "No moments survive from a start with parallel spins.", "The band gap is indirect, from the zone-boundary point k = (0, 0.5, 0) to Γ. The least direct gap lies at the zone-boundary point k = (0.5, 0, −0.5). Here k is in the reciprocal axes of the conventional cell."]}, "run_times": {"relaxation_and_ground_state": ["The learned potential PET-MAD, first guess at the structure, which DFT may not use (8 atoms): 13 s on 4 vCPUs (AMD EPYC).", "Our DFT code, r²SCAN single point, 3 runs (8 atoms): from 8 s (32 k-points) to 21 s (224 k-points) on 4 vCPUs (Intel Xeon), summing to 43 s.", "Our DFT code, r²SCAN relaxation (8 atoms, 54 k-points, 5 steps): 16 s on 4 vCPUs (Intel Xeon).", "Our DFT code, r²SCAN single point with band energies, 3 runs (8 atoms, 54 k-points): from 10 s (bands at 9 k-points) to 20 s (bands at 121 k-points) on 4 vCPUs (Intel Xeon), summing to 43 s.", "Our DFT code, r²SCAN+SOC single point with band energies (8 atoms, 32 k-points, bands at 12 k-points): 19 s on 4 vCPUs (Intel Xeon).", "Together these used 8.9 vCPU-minutes."]}}